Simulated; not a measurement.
{"formula": "WO3", "space_group": "P4/ncc", "property": "point defect", "of": {"defect": "O vacancy", "site": ["O", "4c", 0.25, 0.25, 0.4953]}, "method": {"name": "r²SCAN supercell at one k-point, searched from several starting structures in PBEsol, corrected for its size, and set against HSE06's band edges", "program": "VASP 6.6.1, with our DFT code for the band edges and the permittivity, and pydefect 0.10.1 for the correction", "known_error": "Seven anion vacancies' levels were 0.6 eV from measured ones on average; formation energies were 0.5 eV off for Schottky and Frenkel pairs, nearly all in halides, and a like calculation of neutral oxygen vacancies was 0.8 eV off."}, "notes": ["An element's sites are numbered in the order in which the structure lists them.", "The remaining notes are on the crystal's structure and ground state.", "The gap in r²SCAN is typically 20 to 30% too narrow, by our tests."], "caution": "Some of these results are doubtful; see the notes after them.", "values": {"host_band_gap_eV": 2.35, "stable_charges": [2, 1, 0], "further_charges_may_be_stable": true, "transition_levels": [{"charges": "+2/+1", "above_valence_band_eV": 2.35, "below_conduction_band_eV": 0.0, "kind": "shallow donor"}, {"charges": "+1/0", "above_valence_band_eV": 2.35, "below_conduction_band_eV": 0.0, "kind": "shallow donor"}], "formation_energy_with_fermi_level_at_valence_band_top_eV": {"+2": -4.57, "+1": -2.23, "0": 0.12}, "formation_energy_with_fermi_level_in_mid_gap_eV": -2.22, "growth_for_these_energies": {"favours_the_defect": "most", "chemical_potentials_from_elements_at_0_K_eV": {"O": -2.11}, "in_equilibrium_with": ["solid W₉O₂₆ (structure by analogy)"]}, "opposite_growth": {"chemical_potentials_from_elements_at_0_K_eV": {"O": -1.1}, "in_equilibrium_with": ["O₂ gas at 1000 K and 1 bar"], "adds_to_formation_energy_eV": 1.01}}, "structure": {"origin_choice": 2, "cell": {"a": 5.221, "c": 7.947}, "sites": [["W", "4c", 0.25, 0.25, 0.2141], ["O", "4c", 0.25, 0.25, 0.4953], ["O", "8f", 0.0441, 0.9559, 0.25]], "relaxed_in": "r²SCAN", "starting_structure": "a calculated one from the Materials Project"}, "ground_state": {"method": "r²SCAN", "program": "our DFT code", "energy_above_hull_meV_per_atom": 5, "magnetic_order": "none"}, "notes_on_the_results": {"notes": ["The perfect crystal gains by a distortion that a defect or a carrier set off in the larger supercell, so it is probably unstable at 0 K, and these numbers are for the undistorted form.", "Charges from +2 to 0 were calculated, in a supercell of 64 atoms whose images lie 10.4 Å apart. There, at one mean-value k-point, away from Γ, VASP relaxed ten defect structures with PBEsol, and then, with r²SCAN, the best at each charge that the defect held. A relaxation stops, often at its first step in the second functional, once it is predicted to gain under 4 meV more in the first or 8 meV in the second, and that gain is counted. One that runs out of steps may have up to 50 meV left. The size correction (after Kumagai and Oba) uses a static permittivity taken as 8 to over 200 by axis. In our DFT code's perturbation theory with r²SCAN a polar vibration is imaginary, at 128i cm⁻¹, so the crystal has no static permittivity of its own, and that vibration is taken as real and very soft. Each of two sites of O had its own search through the charges. The numbers here are for the site O1, on which the defect costs least in r²SCAN, to within 0.1 eV, in mid-gap.", "Aligned by the mean electrostatic potential, HSE06's valence-band top lies 0.68 eV below r²SCAN's, and its conduction-band bottom 0.25 eV above r²SCAN's, whose gap is 1.41 eV with the supercell's settings. These values leave out spin–orbit coupling, which narrows the ground state's gap by 0.04 eV. Unless it is said below, a deep level stays put while those edges move, so its depth changes by that edge's shift.", "With r²SCAN, VASP also ran the states that are stable or nearly so in a larger supercell, of 160 atoms whose images lie 14.1 Å apart, but at a charge of +2, a distortion arises there by which the perfect crystal itself gains 0.74 eV. So they all keep the first cell's energies, of which that state's is less sure than usual.", "The level (+2/+1) is shallow: no deeper state of its electron was found by a search that began in PBEsol, and a hydrogen-like model with a calculated band mass of 0.3 free-electron masses binds it by under 0.01 eV. The level (+1/0) is shallow: no deeper state of its electron was found by a search that began in PBEsol, and a hydrogen-like model with a calculated band mass of 0.3 free-electron masses binds it by under 0.01 eV.", "At a charge of +2, its nearest W (at first 1.74 Å away) moves about 0.65 Å outwards.", "No run was made at a negative charge, since the search stops where PBEsol shows no level of the defect's own for more electrons, so such a state isn't ruled out.", "The levels on the other site are only for information, and are from r²SCAN's energies, counted from HSE06's valence-band top. On O2 it costs 1.03 eV more in mid-gap, and has (+2/+1) shallow, under 0.01 eV from the conduction-band bottom by a hydrogen-like model; (+1/0) shallow, under 0.01 eV from the conduction-band bottom by a hydrogen-like model.", "O₂ is taken as no richer than at 1000 K and 1 bar, and all else is at 0 K. With the Fermi level less than 2.29 eV above the valence-band top its energy is below zero, so it would form until it had pushed the Fermi level back.", "The remaining notes are on the crystal's structure and ground state.", "The crystal lies 5 meV per atom above another structure of this formula, a measured one (COD 2106293) in space group P-1."]}, "run_times": {"this_property": ["Our DFT code, HSE06 single point with band energies (16 atoms, 75 k-points, bands at 5 k-points): 72 s on 16 vCPUs (AMD EPYC).", "Our DFT code, r²SCAN single point with band energies (16 atoms, 108 k-points, bands at 4 k-points): 8 s on 4 vCPUs (AMD EPYC).", "Our DFT code, r²SCAN DFPT Γ-point phonons, permittivity and Born charges with their ground state (16 atoms, 64 k-points, 216-point k-mesh for the density and further k-points of its own for the field's response): 74 s on 16 vCPUs (AMD EPYC).", "pydefect, finite-size charge corrections, 12 runs: 3 to 4 s each on 4 vCPUs (AMD EPYC), summing to 47 s.", "Its runs, timed or not, include those on the perfect crystal, and any on an element, but not those behind its hull of competing phases."]}}